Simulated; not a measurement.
{"formula": "ScNi6Si6", "space_group": "P6/mmm", "property": "relaxed structure and formation energy", "method": {"name": "r²SCAN", "program": "dft", "known_error": "On alloys and other crystals with few anions or none in our tests, it missed measured formation enthalpies by 0.05 eV per atom and volumes by 1.5% on average. Its competing phases and elements may have used any of our builds. Put on one zero, their energies agreed within 0.13 meV per atom in nine of ten, but about one magnetic run in fifty ended in another state."}, "notes": ["A learned potential took the relaxation's first steps, and DFT finished it. No distortion of lower symmetry was looked for, except any that an order of spins or orbitals brings, so the crystal may be unstable against one.", "The hull is built from a list of measured and predicted phases of these elements, in the same method. Most of those were relaxed by a learned potential and then loosely by DFT, which in a few left the potential's cell as it was.", "In our tests the cohesive energies of 22 transition metals missed by 0.4 eV per atom on average, and a compound carries its elements' errors in proportion.", "The states at the Fermi level are averaged over about 0.1 eV.", "A label such as Si1 counts that element's sites, in the structure's order.", "The formation energy is relative to hcp Sc (ferromagnetic in r²SCAN, unlike the real metal; the moments lower that metal by about 40 meV per Sc atom), ferromagnetic fcc Ni and diamond Si.", "Our list of phases has no other structure of this formula, so none was compared."], "values": {"formation_energy_eV_per_atom": -0.547, "energy_above_hull_meV_per_atom": 56, "cohesive_energy_eV_per_atom": 5.16, "band_gap_eV": 0.0, "states_at_fermi_level_per_eV_per_atom": 0.3, "unenhanced_sommerfeld_coefficient_mJ_per_K2_per_mol_of_atoms": 0.7, "density_g_per_cm3": 6.0, "volume_Å3_per_atom": 12.04, "magnetic_order": "none", "dimensions_of_bonding": 3, "is_polar": false, "nearest_neighbours_Å": {"Si–Si": 2.33, "Ni–Si": 2.36, "Sc–Si": 2.6}, "neighbours": {"Sc": "8 Si (2 at 2.60 and 6 at 2.83 Å) and 12 Ni at 3.09 Å", "Ni": "6 Si (4 at 2.36 and 2 at 2.55 Å), 4 Ni at 2.45 Å and 2 Sc at 3.09 Å [distorted icosahedron]", "Si1": "6 Ni at 2.36 Å, 3 Sc at 2.83 Å and 3 Si at 2.83 Å", "Si2": "6 Ni at 2.36 Å", "Si3": "1 Si at 2.33 Å, 6 Ni at 2.55 Å and 1 Sc at 2.60 Å"}, "lowest_mixture_of_other_formulas": [{"formula": "NiSi", "space_group": "Pnma", "share_of_atoms": 0.615, "formation_energy_eV_per_atom": -0.475, "structure_is_from": "the Materials Project"}, {"formula": "ScNi2Si2", "space_group": "I4/mmm", "share_of_atoms": 0.385, "formation_energy_eV_per_atom": -0.806, "structure_is_from": "the Materials Project"}], "energy_above_that_mixture_meV_per_atom": 56}, "structure": {"cell": {"a": 4.896, "c": 7.539}, "sites": [["Sc", "1a", 0, 0, 0], ["Ni", "6i", 0.5, 0, 0.2501], ["Si", "2c", "1/3", "2/3", 0], ["Si", "2d", "1/3", "2/3", 0.5], ["Si", "2e", 0, 0, 0.3453]], "relaxed_in": "r²SCAN", "before_relaxation": {"source": "a guess, made by putting other elements into a structure that a learned potential had relaxed, and scaling its cell", "space_group": "P6/mmm", "cell": {"a": 4.801, "c": 7.596}, "sites": [["Sc", "1a", 0, 0, 0], ["Ni", "6i", 0.5, 0, 0.2494], ["Si", "2c", "1/3", "2/3", 0], ["Si", "2d", "1/3", "2/3", 0.5], ["Si", "2e", 0, 0, 0.3461]]}}, "notes_on_the_results": {"notes": ["No lower state came from starting with parallel spins."]}, "run_times": {"relaxation_and_ground_state": ["The learned potential PET-OMat, first guess at the structure, which DFT may not use (13 atoms): 10 s on 4 vCPUs (AMD EPYC).", "r²SCAN single point, 5 runs (13 atoms): from 8 s (245 k-points, light settings) to 18 s (700 k-points) on 4 vCPUs (AMD EPYC), summing to 64 s.", "r²SCAN relaxation, 2 runs (13 atoms, 5 steps): 8 s (320 k-points) and 11 s (700 k-points) on 16 vCPUs (AMD EPYC).", "r²SCAN single point with band energies (13 atoms, 384 k-points, bands at 138 k-points): 10 s on 16 vCPUs (AMD EPYC).", "Together these used 13 vCPU-minutes."]}}